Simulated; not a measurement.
{"formula": "Bi4V2O11", "space_group": "P1", "property": "refractive index and optical absorption", "method": {"name": "r²SCAN with spin–orbit coupling, by independent particles, with the shift that would give HSE06's gap without the coupling, and without excitons, local fields or phonons", "program": "dft", "known_error": "In our tests it missed 15 measured gaps of compounds of Tl, Pb or Bi by 0.4 eV on average, mostly too low, and eight refractive indices were 4% too high."}, "notes": ["Each transition is smeared by 0.1 eV, which limits how well an onset is placed.", "The onsets share the error of HSE06's gap. In our tests on 35 oxides of early transition metals to which it gave over 4 eV, HSE06's gap was always wider than the measured one, mostly an edge of absorption, by 1.0 eV on average.", "The remaining notes are on the crystal's structure and ground state.", "With spin–orbit coupling a gap in r²SCAN is usually too narrow, so it needn't be nearer the real one than the gap without."], "caution": "The crystal's structure or ground state is in some doubt; see the notes after the results.", "structure": {"cell": {"a": 5.711, "b": 6.886, "c": 8.475, "alpha": 76.56, "beta": 75.04, "gamma": 69.87}, "sites": [["Bi", "1a", 0, 0, 0], ["Bi", "1a", 0.0736, 0.4235, 0.6472], ["Bi", "1a", 0.579, 0.604, 0.3436], ["Bi", "1a", 0.9062, -0.0051, 0.5398], ["V", "1a", 0.4451, 0.1384, 0.2945], ["V", "1a", 0.5839, 0.8214, 0.9024], ["O", "1a", 0.0208, 0.059, 0.7404], ["O", "1a", 0.1744, 0.0928, 0.2877], ["O", "1a", 0.217, 0.6985, 0.5122], ["O", "1a", 0.3456, 0.7186, 0.011], ["O", "1a", 0.4012, 0.297, 0.4414], ["O", "1a", 0.4439, 0.0746, 0.8564], ["O", "1a", 0.5894, 0.2403, 0.1142], ["O", "1a", 0.659, 0.8958, 0.3561], ["O", "1a", 0.7524, 0.7292, 0.7172], ["O", "1a", 0.7974, 0.7762, 0.0321], ["O", "1a", 0.8289, 0.4218, 0.5027]], "relaxed_in": "r²SCAN", "starting_structure": "a calculated one from the Alexandria database"}, "values": {"refractive_index_at_long_wavelengths": 2.13, "electronic_permittivity": 4.55, "refractive_index_at_589_nm": 2.22, "refractive_index_at_589_nm_by_polarisation": {"at 23° from c": 2.18, "at 20° from b": 2.2, "at 35° from a": 2.28}, "birefringence_at_long_wavelengths": 0.094, "birefringence_at_589_nm": 0.107, "abbe_number": 18, "onset_of_direct_absorption_at_1_per_μm_eV": 3.88, "onset_above_band_gap_eV": 0.09, "onset_of_direct_absorption_at_10_per_μm_eV": 4.03, "direct_absorption_at_589_nm_per_μm": 0, "efficiency_of_an_ideal_solar_cell_0.5_μm_thick_by_direct_absorption_percent": 0.1}, "measured": ["Measured on Bi2VO5.5 (alloy): refractive index 2.4 (film, at 532 nm)."], "ground_state": {"method": "r²SCAN", "program": "dft", "energy_above_hull_meV_per_atom": 80, "magnetic_order": "none"}, "notes_on_the_results": {"notes": ["Every transition is moved up by 0.90 eV, which without the coupling would make the least direct gap 4.14 eV, as in HSE06. The coupling narrows r²SCAN's least direct gap by 0.26 eV, to 2.98 eV, which the shift makes 3.88 eV. It narrows r²SCAN's band gap by 0.30 eV, and the same change turns the 4.09 eV in HSE06 into 3.79 eV.", "Up to 11 eV, the mean ε₂, smoothed by 0.1 eV, has a peak of 6.3 at 7.5 eV.", "Without the coupling, by the same functional and shift, absorption would reach 1 per μm at 4.14 eV, which is 0.05 eV above its band gap of 4.09 eV; the index at 589 nm would be 2.17; the Abbe number would be 20.7; a film's efficiency would be 0.0%.", "HSE06's own gap with the coupling is 3.61 eV, where this spectrum takes 3.79.", "The remaining notes are on the crystal's structure and ground state.", "Such an estimate is often off by about 10 meV per atom. The estimate rests on a structure that a learned potential relaxed, and DFT didn't.", "Another structure of this formula, one from the Materials Project in space group P2_1/c, lies 75 meV per atom below the crystal.", "Without spin–orbit coupling, a wide gap in r²SCAN of an oxide of Bi is typically within about 10% of the measured edge of absorption."]}, "run_times": {"this_property": ["r²SCAN single point (17 atoms, 32 k-points): 25 s on 4 vCPUs (Intel Xeon).", "HSE06 single point with band energies (17 atoms, 18 k-points, bands at 9 k-points): 22 s on 16 vCPUs (Intel Xeon).", "r²SCAN+SOC single point with band energies (17 atoms, 32 k-points, with a search for the band edges over many further k-points): 44 s on 16 vCPUs (Intel Xeon).", "r²SCAN+SOC single point with independent-particle optics (17 atoms, 60 k-points, 480-point k-mesh for the optics, 292 bands): 15 min on 16 vCPUs (Intel Xeon).", "r²SCAN single point with independent-particle optics (17 atoms, 60 k-points, 480-point k-mesh for the optics, 146 bands): 1.8 min on 16 vCPUs (Intel Xeon).", "r²SCAN single point with independent-particle optics (17 atoms, 60 k-points, 146 bands, k·p interpolation between the k-points): 3.0 min on 4 vCPUs (Intel Xeon).", "Together these used 5.0 vCPU-hours."]}}